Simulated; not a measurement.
{"formula": "CsAsF6", "space_group": "R-3", "property": "phonon spectrum", "method": {"name": "harmonic phonons by finite displacements in r²SCAN", "program": "The DFT code for the forces and phonopy 4.13 for the interpolation, with our own scripts for the force constants and sums", "known_error": "In our tests of r²SCAN on insulators without moments, the highest optical frequency at Γ, without any longitudinal shift, was typically 1.3% from the measured one (91 crystals) and the entropy at 298 K 1.2% (62), with nine in ten within about 6 and 4%, but one soft polar mode was 30% too low."}, "notes": ["The force constants are from frozen waves at 6 distinct wavevectors, on a superlattice that is at least 13 Å across.", "The LO–TO splitting is from Born charges and ε∞ found by perturbation theory with r²SCAN.", "The optical frequencies at Γ are without the shift of the longitudinal modes.", "The sums over the modes are given whether or not the crystal survives to each temperature, and leave out anharmonicity and thermal expansion.", "An instability between the calculated wavevectors could be missed, as could a weak one to a uniform strain.", "The Debye temperature is that of a Debye spectrum with the same mean frequency, and can lie far from the usual one, which rests on the sound waves.", "The dispersion's lines are in the reciprocal axes of the conventional cell, and run from Γ up to the wave that doubles the primitive cell. A point with * is interpolated, which is least sure for the lowest branches, and can make a real mode imaginary. At ζ = 0 the longitudinal modes have their shift for that direction.", "Wavevectors q are in the reciprocal axes of the conventional cell.", "The remaining notes are on the crystal's structure and ground state.", "The gap of a halide in r²SCAN is typically 25 to 35% too narrow, by our tests."], "values": {"has_imaginary_modes": false, "highest_frequency_cm-1": 722, "optical_frequencies_at_gamma_cm-1": [67, 69, 69, 72, 72, 75, 232, 241, 241, 359, 360, 360, 374, 374, 384, 560, 560, 666, 672, 672, 674], "highest_longitudinal_frequency_at_gamma_cm-1": 722, "frequencies_at_zone_boundary_cm-1": {"q = (0, 1/2, 1)": [21, 44, 47, 58, 61, 66, 67, 76, 78, 232, 239, 242, 353, 359, 363, 374, 392, 394, 560, 573, 666, 667, 688, 694], "q = (1/2, 0, 1/2)": [34, 49, 49, 51, 60, 65, 66, 79, 83, 231, 240, 243, 356, 359, 361, 373, 380, 406, 558, 563, 666, 670, 674, 722], "q = (0, 0, 3/2)": [48, 48, 56, 59, 66, 67, 67, 68, 68, 233, 241, 241, 353, 353, 361, 388, 388, 395, 567, 567, 666, 682, 682, 687]}, "dispersion_cm-1": {"(ζ, 0, 0)": {"ζ = 0": [0, 0, 0, 67, 69, 72, 72, 75, 91, 232, 241, 241, 359, 360, 360, 374, 384, 397, 560, 560, 666, 672, 674, 720], "ζ = 3/8*": [9, 27, 45, 57, 61, 66, 76, 78, 81, 232, 240, 241, 357, 358, 361, 376, 387, 395, 560, 563, 666, 672, 679, 712], "ζ = 3/4*": [22, 40, 46, 54, 62, 66, 71, 75, 77, 232, 240, 241, 354, 356, 363, 381, 389, 394, 562, 565, 666, 674, 685, 697], "ζ = 9/8*": [25, 37, 39, 60, 63, 68, 70, 73, 77, 232, 240, 241, 354, 355, 363, 383, 388, 394, 562, 565, 666, 677, 686, 693], "ζ = 3/2": [21, 44, 47, 58, 61, 66, 67, 76, 78, 232, 239, 242, 353, 359, 363, 374, 392, 394, 560, 573, 666, 667, 688, 694]}, "(ζ, ζ, 0)": {"ζ = 0": [0, 0, 0, 67, 69, 72, 72, 75, 91, 232, 241, 241, 359, 360, 360, 374, 384, 397, 560, 560, 666, 672, 674, 720], "ζ = 1/6*": [6, 21, 37, 61, 63, 69, 74, 78, 86, 232, 240, 241, 357, 360, 360, 375, 387, 396, 559, 562, 666, 672, 677, 715], "ζ = 1/4*": [10, 30, 49, 58, 60, 67, 72, 78, 80, 232, 240, 241, 356, 359, 361, 375, 389, 395, 558, 565, 666, 670, 681, 709], "ζ = 1/3*": [15, 38, 49, 57, 62, 68, 69, 75, 78, 232, 239, 242, 354, 359, 362, 374, 392, 393, 559, 569, 666, 669, 685, 702], "ζ = 1/2": [21, 44, 47, 58, 61, 66, 67, 76, 78, 232, 239, 242, 353, 359, 363, 374, 392, 394, 560, 573, 666, 667, 688, 694]}, "(0, 0, ζ)": {"ζ = 0": [0, 0, 0, 67, 69, 69, 72, 72, 99, 232, 241, 241, 359, 360, 360, 374, 374, 412, 560, 560, 666, 672, 672, 722], "ζ = 3/8*": [19, 19, 45, 66, 66, 66, 77, 77, 85, 232, 241, 241, 358, 358, 359, 378, 378, 409, 559, 559, 666, 676, 676, 717], "ζ = 3/4": [28, 28, 45, 65, 66, 66, 73, 74, 74, 232, 241, 241, 355, 355, 361, 383, 383, 399, 560, 560, 666, 681, 681, 702], "ζ = 9/8*": [29, 40, 40, 63, 66, 66, 70, 70, 75, 233, 240, 240, 354, 354, 363, 387, 387, 393, 565, 565, 666, 681, 681, 690], "ζ = 3/2": [48, 48, 56, 59, 66, 67, 67, 68, 68, 233, 241, 241, 353, 353, 361, 388, 388, 395, 567, 567, 666, 682, 682, 687]}}, "density_of_states": {"bin_width_cm-1": 40, "percent_of_modes": [6, 30, 1, 0, 0, 6, 6, 0, 9, 14, 2, 0, 0, 2, 6, 0, 10, 7, 0]}, "mean_frequency_cm-1": 305, "mean_frequency_by_element_cm-1": {"Cs": 58, "As": 347, "F": 340}, "debye_temperature_of_the_mean_frequency_K": 586, "widest_gap_cm-1": 146, "branch_groups": [{"branches": 9, "range_cm-1": [0, 99], "kinetic_energy_percent": {"F": 53, "Cs": 33, "As": 13}}, {"branches": 1, "range_cm-1": [231, 233], "kinetic_energy_percent": {"F": 100}}, {"branches": 2, "range_cm-1": [239, 243], "kinetic_energy_percent": {"F": 100}}, {"branches": 3, "range_cm-1": [353, 363], "kinetic_energy_percent": {"F": 99}}, {"branches": 3, "range_cm-1": [373, 412], "kinetic_energy_percent": {"F": 71, "As": 29}}, {"branches": 2, "range_cm-1": [558, 573], "kinetic_energy_percent": {"F": 100}}, {"branches": 4, "range_cm-1": [665, 722], "kinetic_energy_percent": {"F": 77, "As": 23}}], "zero_point_energy_meV_per_atom": 56.8, "vibrational_free_energy_meV_per_atom": {"50 K": 56, "100 K": 51, "200 K": 33, "298 K": 6, "600 K": -111, "1000 K": -323}, "vibrational_entropy_J_per_K_mol_atoms": {"50 K": 6.1, "100 K": 12.5, "200 K": 21.9, "298 K": 29.2, "600 K": 44.5, "1000 K": 56.7}, "isochoric_heat_capacity_J_per_K_mol_atoms": {"50 K": 7.5, "100 K": 11.0, "200 K": 16.6, "298 K": 19.9, "600 K": 23.3, "1000 K": 24.3}, "isochoric_specific_heat_at_298_K_J_per_g_K": 0.494, "mean_on_site_force_constant_N_per_m": {"Cs": 30, "As": 841, "F": 183}, "rms_displacement_along_one_axis_at_298_K_Å": {"Cs": 0.183, "As": 0.165, "F": 0.216}, "rms_displacement_along_one_axis_at_0_K_Å": {"Cs": 0.052, "As": 0.047, "F": 0.078}, "rms_displacement_by_axis_at_298_K_Å": {"Cs": {"c": 0.212, "perpendicular to c": 0.166}, "As": {"c": 0.206, "perpendicular to c": 0.14}, "F": {"c": 0.25, "perpendicular to c": 0.197}}}, "structure": {"cell": {"a": 7.707, "c": 7.913}, "sites": [["Cs", "3a", 0, 0, 0], ["As", "3b", 0, 0, 0.5], ["F", "18f", 0.0512, 0.204, 0.6279]], "relaxed_in": "r²SCAN", "starting_structure": "a calculated one from the Materials Project"}, "ground_state": {"method": "r²SCAN", "program": "dft", "energy_above_hull_meV_per_atom": 0, "magnetic_order": "none"}, "notes_on_the_results": {"notes": ["The zone's boundary is listed only where a wave doubles the cell. The softest mode there has 42% of its kinetic energy on Cs, 35% on F and 23% on As, and moves the atoms mostly along c."]}, "run_times": {"this_property": ["r²SCAN single point, 43 runs: from 8 s (8 atoms, 128 k-points) to 32 s (16 atoms, 64 k-points) on 4 vCPUs (AMD EPYC), summing to 15 min.", "r²SCAN single point, 16 runs (32 atoms, 32 k-points): 14 to 23 s each on 16 vCPUs (AMD EPYC), summing to 4.9 min.", "r²SCAN DFPT permittivity and Born charges with their ground state (8 atoms, 81 k-points, further k-points of its own for the field's response): 7 s on 16 vCPUs (AMD EPYC).", "phonopy, phonon spectrum and thermal properties from given force constants (8 atoms): 3 s on 4 vCPUs (AMD EPYC).", "phonopy, phonon density of states from given force constants (8 atoms): 2 s on 4 vCPUs (AMD EPYC).", "phonopy, phonon dispersion from given force constants (8 atoms): 2 s on 4 vCPUs (AMD EPYC).", "Together these used 2.4 vCPU-hours."]}}